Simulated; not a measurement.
{"series": "Substitutes for In, and its vacancy, at the 30° Shockley partial (P core) in InP", "what_changes": "the defect", "about": "These values are gathered from the members' own records, and the series may have further members that aren't given here. A pair of members is compared in the methods that have both. The methods disagree on it if two put it in opposite orders, each by more than any stated margin, and it's otherwise too close to tell if one is within that margin. Signs are counted likewise. A percentage is null where the mean size is within the margin. Agreement between methods doesn't show that they're right.", "quantities": [{"quantity": "the binding energy at the best place found, with the Fermi level at mid-gap unless a note says otherwise, in eV (positive for attraction)", "methods_and_checks": ["Plane-wave PAW DFT, on periodic arrays of dislocations 1 to 4 nm apart. r²SCAN relaxed the structures, and the other methods are single points. This kind of calculation missed its small check against measurements. In Si, r²SCAN binds neutral O 44% and neutral B 90% more strongly than measured, and neutral Au 53% more weakly, though measurements average over sites. A weaker check of sites, mostly against images of nitride alloys, passed with 9 of 10: in eight cases in GaN, AlN and diamond (four from one experiment) r²SCAN puts the solute on the observed side of the core, as its size alone would, and in GaN it picks the dislocation that gathers more Al, but not the one that gathers more Mg. Binding energies in other hosts, and the charge levels, are unchecked."], "members": [{"member": "vacancy", "note": "Its charge is +1 at the core and +1 in the perfect crystal. Its record lists doubts.", "r²SCAN": 0.91, "HSE06": 0.96, "dielectric-dependent r²SCAN hybrid": 0.99}, {"member": "Be", "note": "Its charge is −1 at the core and −1 in the perfect crystal. Its record lists doubts.", "HSE06": 0.3}, {"member": "B", "r²SCAN": 0.44, "HSE06": 0.47, "dielectric-dependent r²SCAN hybrid": 0.46}, {"member": "C", "note": "Its charge is +1 at the core and +1 in the perfect crystal. The guest has left its site and is bonded to In, as when it changes places with a neighbour, both at the core and in the perfect crystal. Its record lists doubts.", "r²SCAN": 0.77, "HSE06": 0.82, "dielectric-dependent r²SCAN hybrid": 0.81}, {"member": "Mg", "note": "Its charge is −1 at the core and −1 in the perfect crystal. Its record lists doubts.", "HSE06": 0.41, "dielectric-dependent r²SCAN hybrid": 0.4}, {"member": "Al", "r²SCAN": 0.15, "HSE06": 0.15, "dielectric-dependent r²SCAN hybrid": 0.15}, {"member": "Si", "note": "Its charge is +1 at the core and +1 in the perfect crystal. Its record lists doubts."}, {"member": "P", "note": "Its charge is 0 at the core and +2 in the perfect crystal.", "r²SCAN": 0.66, "HSE06": 0.53, "dielectric-dependent r²SCAN hybrid": 0.66}, {"member": "Ti", "r²SCAN": 0.21, "HSE06": 0.19, "dielectric-dependent r²SCAN hybrid": 0.2}, {"member": "Cr", "note": "Its charge is −1 at the core and 0 in the perfect crystal. Its record lists doubts.", "r²SCAN": 0.53, "HSE06": 0.81, "dielectric-dependent r²SCAN hybrid": 0.71}, {"member": "Mn", "note": "Its charge is −1 at the core and −1 in the perfect crystal. Its record lists doubts."}, {"member": "Fe", "note": "Its charge is −1 at the core and −1 in the perfect crystal. Its record lists doubts."}, {"member": "Ni", "note": "Its charge is −1 at the core and −1 in the perfect crystal. Its record lists doubts.", "r²SCAN": 0.49, "HSE06": 0.47, "dielectric-dependent r²SCAN hybrid": 0.47}, {"member": "Cu", "note": "Its charge is −1 at the core and −2 in the perfect crystal. Its record lists doubts.", "r²SCAN": 0.56, "HSE06": 0.67, "dielectric-dependent r²SCAN hybrid": 0.62}, {"member": "Ga", "r²SCAN": 0.15, "HSE06": 0.14, "dielectric-dependent r²SCAN hybrid": 0.15}, {"member": "Ge", "note": "Its charge is +1 at the core and +1 in the perfect crystal. Its record lists doubts."}, {"member": "As", "note": "Its charge is 0 at the core and +1 in the perfect crystal.", "r²SCAN": 0.74, "HSE06": 0.7, "dielectric-dependent r²SCAN hybrid": 0.75}, {"member": "Cd", "note": "Its charge is −1 at the core and −1 in the perfect crystal. Its record lists doubts.", "HSE06": 0.41, "dielectric-dependent r²SCAN hybrid": 0.41}, {"member": "Sn", "note": "Its charge is +1 at the core and +1 in the perfect crystal. Its record lists doubts.", "r²SCAN": 0.02, "HSE06": 0.02, "dielectric-dependent r²SCAN hybrid": 0.02}, {"member": "Au", "note": "Its charge is −1 at the core and −1 in the perfect crystal. Its record lists doubts.", "r²SCAN": 0.88, "HSE06": 0.94, "dielectric-dependent r²SCAN hybrid": 0.93}]}]}